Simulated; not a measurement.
{"formula": "Zn(NO3)2·2H2O", "space_group": "P2_1/c", "property": "electronic permittivity and Born charges", "method": {"name": "HSE06 perturbation theory, with the ions held, on the structure from r²SCAN+rVV10", "program": "dft", "known_error": "In our tests of HSE06 on 19 crystals without moments, the electronic permittivity was typically 2% from the measured one, and at worst 35% too low, but no tested crystal was molecular or hydrogen-bonded."}, "notes": ["The indices and the reflectance, at normal incidence, hold well below the gap and above the vibrations, and the polarisability is by Clausius and Mossotti's relation. A single permittivity is a mean over directions, and the single index and the reflectance follow from the mean electronic permittivity. The principal indices are listed lowest first, and the birefringence is their spread.", "Tensors have x along a and y in the plane of a and b, and a Born tensor is that of the atom at its site's listed position, with a row for each direction of the field. An element's sites are numbered in the structure's order.", "The structure's stability wasn't tested in HSE06.", "The remaining notes are on the crystal's structure and ground state.", "The gap in r²SCAN+rVV10 is typically 20 to 30% too narrow, by our tests."], "values": {"electronic_permittivity": 2.47, "refractive_index": 1.57, "principal_refractive_indices": [1.489, 1.575, 1.65], "birefringence": 0.161, "reflectance_below_the_gap": 0.05, "electronic_polarisability_Å3_per_formula_unit": 10.9, "electronic_permittivity_tensor": [[2.72, 0, -0.03], [0, 2.22, 0], [-0.03, 0, 2.48]], "born_charges_e": [{"site": "Zn", "mean": 2.4, "tensor": [[2.16, 0.18, -0.35], [0.25, 2.45, -0.16], [0.23, 0.34, 2.59]]}, {"site": "N", "mean": 2.06, "tensor": [[2.96, -0.15, -0.07], [0.04, 1.08, -1.14], [-0.35, -1.09, 2.14]]}, {"site": "H1", "mean": 0.54, "tensor": [[0.67, 0.07, 0.22], [0.11, 0.41, 0.06], [0.2, -0.01, 0.53]]}, {"site": "H2", "mean": 0.62, "tensor": [[1.02, -0.04, -0.04], [0.12, 0.38, 0.07], [-0.21, 0, 0.47]]}, {"site": "O1", "mean": -1.19, "tensor": [[-1.82, -0.22, 0.56], [-0.23, -0.56, 0.4], [0.49, 0.31, -1.19]]}, {"site": "O2", "mean": -1.04, "tensor": [[-1.29, -0.06, -0.11], [-0.14, -0.97, -0.04], [-0.02, 0.01, -0.85]]}, {"site": "O3", "mean": -1.24, "tensor": [[-1.07, -0.14, 0.04], [-0.06, -1.04, -0.78], [0.08, -0.86, -1.6]]}, {"site": "O4", "mean": -0.96, "tensor": [[-1.55, 0.34, -0.42], [0.3, -0.53, 0.36], [-0.3, 0.31, -0.8]]}]}, "structure": {"cell": {"a": 5.576, "b": 5.899, "c": 8.421, "beta": 89.32}, "sites": [["Zn", "2a", 0, 0, 0], ["N", "4e", 0.2541, 0.148, 0.6979], ["H", "4e", 0.2056, 0.6665, 0.892], ["H", "4e", 0.4118, 0.7197, 0.4837], ["O", "4e", 0.0486, 0.1111, 0.7577], ["O", "4e", 0.2406, 0.7552, 0.4908], ["O", "4e", 0.266, 0.2364, 0.07], ["O", "4e", 0.4365, 0.0764, 0.7584]], "relaxed_in": "r²SCAN+rVV10", "starting_structure": "a measured one from the Crystallography Open Database"}, "ground_state": {"method": "r²SCAN+rVV10", "program": "dft", "energy_above_hull_meV_per_atom": 0, "magnetic_order": "none"}, "notes_on_the_results": {"notes": ["Light that passes straight through the layers has indices of 1.489 and 1.576, which differ by 0.087.", "The remaining notes are on the crystal's structure and ground state.", "Its volume ends 6% smaller than in the measured structure from which it began. The calculation leaves out thermal and zero-point expansion."]}, "run_times": {"this_property": ["HSE06 single point (30 atoms, 12 k-points): 14 s on 16 vCPUs (AMD EPYC).", "HSE06 DFPT permittivity and Born charges with their ground state (30 atoms, 12 k-points, further k-points of its own for the field's response): 58 s on 16 vCPUs (AMD EPYC).", "Together these used 19 vCPU-minutes."]}}